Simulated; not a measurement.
{"formula": "La2Pt4B", "space_group": "P2_1/m", "property": "plasma frequency and Fermi velocity", "method": {"name": "r²SCAN", "program": "The DFT code and BoltzTraP2 26.3.1", "known_error": "In our tests on 28 metals, its plasma frequencies missed the measured ones by 13% in the median and were mostly too high, most of all in the magnets Fe and FeSn, at 1.7 and 2.6 times the measured."}, "notes": ["BoltzTraP2 interpolated the bands from 567 irreducible k-points. The sums over the Fermi surface are at 300 K, without spin–orbit coupling. The plasma frequency is Drude's, unscreened. All electrons are taken to have one mean free path λ, which isn't calculated. Correlations that make electrons heavier are left out."], "values": {"plasma_frequency_eV": 3.42, "rms_fermi_velocity_1e5_m_per_s": 5.2, "resistivity_times_mean_free_path_1e-16_ohm_m2": 23.5, "lowest_plasma_frequency_eV": 1.81, "highest_plasma_frequency_eV": 3.99, "resistivity_times_mean_free_path_along_best_axis_1e-16_ohm_m2": 16.7, "resistivity_times_mean_free_path_along_worst_axis_1e-16_ohm_m2": 71.1}, "structure": {"cell": {"a": 5.82, "b": 6.247, "c": 8.299, "beta": 109.65}, "sites": [["La", "2e", 0.2395, 0.25, 0.0863], ["La", "2e", 0.7544, 0.25, 0.5791], ["Pt", "2e", 0.1829, 0.25, 0.445], ["Pt", "2e", 0.6539, 0.25, 0.9241], ["Pt", "4f", 0.2161, 0.5323, 0.7691], ["B", "2e", 0.3539, 0.25, 0.7043]], "relaxed_in": "r²SCAN", "starting_structure": "a calculated one from the Alexandria database"}, "ground_state": {"method": "r²SCAN", "program": "dft", "energy_above_hull_meV_per_atom": 16, "magnetic_order": "none"}, "notes_on_the_results": {"notes": ["The plasma frequency is 3.99 eV at 19° from the normal to the ab plane, 3.97 along b and 1.81 at 19° from a, with a root mean square of 3.42. On their own k-mesh, these sums have 0.33 states per eV and atom at the Fermi level.", "The resistivity times λ is 16.7 × 10⁻¹⁶ Ω m² at 19° from the normal to the ab plane, 18.6 along b and 71.1 at 19° from a, with a harmonic mean of 23.5."]}, "run_times": {"this_property": ["r²SCAN single point with band energies, 5 runs (14 atoms, 160 k-points): from 13 s (bands at 84 k-points) to 47 s (bands at 567 k-points) on 16 vCPUs (AMD EPYC), summing to 2.4 min.", "BoltzTraP2, band interpolation and Boltzmann transport, 3 runs (14 atoms): from 2 s (6 bands, 84 irreducible k-points) to 5 s (6 bands, 567 irreducible k-points) on 4 vCPUs, summing to 10 s.", "Together these used 40 vCPU-minutes."]}}